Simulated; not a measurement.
{"formula": "NbV2W2", "space_group": "R-3m", "property": "Bader charges", "method": {"name": "r²SCAN, with Bader's analysis of the density", "program": "our DFT code", "known_error": "In our tests on over 100 crystals, our DFT code's and VASP's mean charges of an element differed by 0.01 e in the median, and by about 0.3 e at most, in perchlorates, where our DFT code's match a calculation with all the electrons."}, "notes": ["A Bader charge is not an oxidation state: in a salt it's usually smaller, and in an alloy it also counts how the atoms share the space.", "Our own script averages the atoms' charges, and gives any maximum of the density on a bond between two like atoms of a non-metal or metalloid to those atoms.", "Electrons between the atoms, as in an electride, count as an atom's unless the density has a maximum there.", "The values leave out spin–orbit coupling."], "values": {"mean_charges_e": {"Nb": 0.46, "V": 0.65, "W": -0.88}, "mean_basin_volumes_Å3": {"Nb": 14.8, "V": 11.3, "W": 19.5}}, "structure": {"cell": {"a": 4.391, "c": 13.71}, "sites": [["Nb", "3a", 0, 0, 0], ["V", "6c", 0, 0, 0.2022], ["W", "6c", 0, 0, 0.4036]], "relaxed_in": "r²SCAN", "starting_structure": "a calculated one from the Alexandria database"}, "ground_state": {"method": "r²SCAN", "program": "our DFT code", "energy_above_hull_meV_per_atom": 74, "magnetic_order": "none"}, "run_times": {"this_property": ["Our DFT code, r²SCAN single point with Bader charges (5 atoms, 11×11×11 k-mesh): 24 s on 4 vCPUs (AMD EPYC)."]}}